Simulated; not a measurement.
{"formula": "La2PuO6", "space_group": "Immm", "property": "magnetic ground state among collinear orders", "method": {"name": "r²SCAN+U (U = 1 eV on Pu)", "program": "dft", "known_error": "Our tests don't give its error for the magnetic order of a compound of Np or Pu, and it can choose the wrong order, or give one to a crystal that really has none."}, "notes": ["The moments are spins alone, and a site's is that within a sphere whose radius is about 0.4 of its atom's shortest bond.", "A label such as O1 counts that element's sites, in the structure's order.", "The values with spin–orbit coupling rest on a further run, with no atom moved and the spins started along c. All the others leave it out. A small change in an actinide's spin doesn't show that the coupling matters little.", "The moments on plutonium are the spins alone, without the orbital moment, which opposes the spin and is usually as large or larger. The real moments on plutonium, and their order, may be quite different, or they may vanish.", "With spin–orbit coupling a gap in r²SCAN+U is usually too narrow, so it needn't be nearer the real one than the gap without."], "caution": "Some of these results are doubtful; see the notes after them.", "values": {"magnetic_order": "ferromagnetic", "kind_of_order_is_decided_in_this_method": false, "net_moment_μB_per_formula_unit": 2.0, "magnetisation_T": 0.18, "site_moments_μB": {"Pu": 2.32, "O1": -0.06, "O2": -0.13}, "with_spin_orbit": {"sizes_of_spin_moments_μB": {"Pu": 2.1}, "net_spin_moment_μB_per_formula_unit": 1.92}, "without_it_on_the_same_k_points": {"sizes_of_spin_moments_μB": {"Pu": 2.32}, "net_spin_moment_μB_per_formula_unit": 2.0}, "list_of_orders": [{"order": "spins opposed in none of the Pu–Pu pairs at 4.02 Å, all at 5.57 Å and half at 6.65 Å", "energy_meV_per_magnetic_atom": -0.1}, {"order": "spins opposed in none of the Pu–Pu pairs at 4.02 Å, half at 5.57 Å and 1/4 at 6.65 Å", "energy_meV_per_magnetic_atom": -0.1}, {"order": "parallel spins", "energy_meV_per_magnetic_atom": 0}, {"order": "spins opposed in none of the Pu–Pu pairs at 4.02 Å, none at 5.57 Å and all at 6.65 Å", "energy_meV_per_magnetic_atom": 1.0}, {"order": "spins opposed in all of the Pu–Pu pairs at 4.02 Å, all at 5.57 Å and half at 6.65 Å", "energy_meV_per_magnetic_atom": 12.5}]}, "structure": {"cell": {"a": 4.024, "b": 5.566, "c": 11.392}, "sites": [["La", "4i", 0, 0, 0.3386], ["Pu", "2a", 0, 0, 0], ["O", "4h", 0, 0.2788, 0.5], ["O", "8l", 0, 0.2336, 0.1472]], "relaxed_in": "r²SCAN+U (U = 1 eV on Pu)", "starting_structure": "a calculated one, made by putting other elements into a structure from the Materials Project or the Crystallography Open Database and relaxing it with the learned potential PET-OMat"}, "ground_state": {"method": "r²SCAN+U", "program": "dft", "energy_above_hull_meV_per_atom": 75}, "notes_on_the_results": {"notes": ["By their coarse meshes of k-points, the list's energies can be several meV off.", "Another structure of this formula, one built by analogy with a form of La₂MoO₆, in space group C2/c, lies 57 meV per atom below the crystal.", "The magnetic order is undecided, since the lowest states are too close to rank with confidence. One of them has opposed spins and no net moment, and the values are for another.", "No state is clearly lower than this one, of those found from eight collinear starts. The list's distances and energies, per Pu, are from rougher runs with fewer k-points, on the structure relaxed from parallel spins. With the full k-points, and relaxed only where that promised a gain, the best other state lies 0.1 meV per Pu lower. That is so slight that parallel spins are shown by convention. The gap depends on the order: in r²SCAN+U and on the same k-points, another state, with opposed spins and no net moment, has a gap that is 0.23 eV wider. The list leaves out further states, from +6.9 up.", "The electrons with a U may settle in several states, and this is the lowest that a search found in this cell."]}}